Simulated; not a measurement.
{"formula": "V9S8", "space_group": "P1", "property": "band gap", "method": {"name": "HSE06, without phonons or spin–orbit coupling", "program": "dft", "known_error": "In our tests on 44 magnetic insulators of 3d metals, HSE06 missed the measured gap, mostly an edge of absorption, by 0.7 eV on average, and was usually too wide."}, "notes": ["Whether the gap is direct is judged in the zone of the magnetic cell, which is twice as large as the crystal's primitive cell and folds its bands.", "HSE06 can open a false gap in a magnetic chalcogenide, pnictide or intermetallic compound of V, Cr, Fe, Co or Ni that is really a metal, or make a real gap far too wide: in one of our tests three times the measured one.", "The remaining notes are on the crystal's structure and ground state.", "r²SCAN can choose the wrong magnetic order, or give one to a crystal that really has none."], "caution": "The crystal's structure or ground state is in some doubt; see the notes after the results.", "structure": {"cell": {"a": 6.947, "b": 6.458, "c": 6.728, "alpha": 88.11, "beta": 75.08, "gamma": 74.64}, "sites": [["V", "1a", 0, 0, 0], ["V", "1a", 0.0207, 0.6433, 0.2393], ["V", "1a", 0.1453, 0.8147, 0.6089], ["V", "1a", 0.1752, 0.4517, 0.8481], ["V", "1a", 0.3626, 0.7282, 0.9238], ["V", "1a", 0.4865, 1.038, 0.0081], ["V", "1a", 0.5304, 0.6465, 0.2426], ["V", "1a", 0.6465, 0.819, 0.6034], ["V", "1a", 0.8101, 0.7211, 0.9191], ["S", "1a", 0.203, 0.9343, 0.2609], ["S", "1a", 0.3031, 0.0691, 0.7361], ["S", "1a", 0.3632, 0.4104, 0.1227], ["S", "1a", 0.4692, 0.5412, 0.5938], ["S", "1a", 0.6993, 0.9294, 0.2544], ["S", "1a", 0.7927, 0.0637, 0.744], ["S", "1a", 0.8723, 0.3952, 0.1158], ["S", "1a", 0.9733, 0.5381, 0.5865]], "relaxed_in": "r²SCAN", "starting_structure": "a guess, made by putting other elements into another crystal's structure, and relaxing or resizing it with learned potentials"}, "values": {"band_gap_eV": 0.73, "gap_type": "indirect", "least_direct_gap_eV": 0.78}, "ground_state": {"method": "r²SCAN", "program": "dft", "energy_above_hull_meV_per_atom": 139, "band_gap_eV": 0.14, "magnetic_order": "antiferromagnetic"}, "notes_on_the_results": {"notes": ["The remaining notes are on the crystal's structure and ground state.", "The crystal's relaxation moved far from the starting structure.", "Calculated moments can open a gap as narrow as this crystal's in one that is really a metal, as r²SCAN's do in TaSe₂, though a real gap may also be wider."]}, "run_times": {"this_property": ["HSE06 single point with band energies, 3 runs (34 atoms, 18 k-points, spin-polarised): from 10 min to 16 min (both of those: bands at 5 k-points) on 32 vCPUs (AMD EPYC), summing to 40 min.", "PBEsol+U single point, 2 runs (34 atoms, 6 k-points, spin-polarised): 44 to 81 s each on 4 vCPUs (AMD EPYC).", "PBEsol+U search for the lowest filling of the orbitals (34 atoms, 6 k-points, spin-polarised, light settings): 41 s on 4 vCPUs (AMD EPYC).", "Together these used 22 vCPU-hours."]}}